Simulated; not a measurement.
{"formula": "Bi2O3", "space_group": "P31c", "property": "lattice thermal conductivity", "of": {"temperature_K": 600}, "method": {"name": "the phonons' Boltzmann equation with three-phonon, four-phonon and isotope scattering, and wave-like tunnelling between branches, on forces from r²SCAN", "program": "The DFT code, phono3py 4.13 and FourPhonon 1.3, with our own scripts for the force constants", "known_error": "In our tests near 300 K, some in PBEsol, crystals that were too anharmonic for this method or had imaginary modes came out at 0.3 to 4 times the measured value."}, "notes": ["An element's sites are numbered in the order in which the structure lists them.", "Wavevectors q are in the reciprocal axes of the conventional cell.", "The vibrations are calculated without spin–orbit coupling, which can shift them with such heavy atoms.", "The remaining notes are on the crystal's structure and ground state.", "With spin–orbit coupling a gap in r²SCAN is usually too narrow, so it needn't be nearer the real one than the gap without."], "caution": "Some of these results are doubtful; see the notes after them.", "structure": {"cell": {"a": 7.803, "c": 6.087}, "sites": [["Bi", "2b", "1/3", "2/3", 0], ["Bi", "6c", 0.1435, 0.3413, 0.4979], ["O", "6c", 0.0807, 0.4922, 0.8005], ["O", "6c", 0.116, 0.867, 0.1173]], "relaxed_in": "r²SCAN", "starting_structure": "a calculated one from the Materials Project"}, "values": {"conductivity_W_per_m_K": null}, "ground_state": {"method": "r²SCAN", "program": "dft", "energy_above_hull_meV_per_atom": 35, "magnetic_order": "none"}, "notes_on_the_results": {"notes": ["The conductivity isn't settled, since at 600 K the calculated widths of its phonons are on average 34.2% of their frequencies, counting none as over 100%, and we trust this perturbation theory only up to 8%. Without four-phonon scattering, whose calculated rates are unsure once they are so high, the mean width would be 20.3%. The fitted force constants give no imaginary phonon.", "The solution itself came to 0.91 W/(m K), as a mean over directions. That and the figures below may be far off, and count as no values. In our tests, crystals that were too anharmonic mostly came out at 0.4 to 0.9 times their measured conductivities, but CuI at 4 times. The force constants were fitted to the forces in 70 randomly displaced supercells, with Born charges found by perturbation theory with r²SCAN.", "By direction, the solution came to 0.86 W/(m K) in the plane of a and b, and 1.01 along c.", "The heat capacity is 2.48 MJ/(m³ K). In displacements as large as classical thermal motion's, the cubic forces are 23% of the harmonic ones. The strongest bonds set that figure, which says little of a loosely held atom. Over all the modes, most of which carry little heat, the phonons' widths are on average 34.2% of their frequencies, and would be 20.3% without four-phonon scattering. Four-phonon collisions make 30% of the scattering of those that carry the heat.", "Half of the heat is carried by phonons below 25 cm⁻¹, and nine tenths below 431, in a spectrum that reaches 610. Half is carried by free paths of over 4.3 nm, in modes that hold 0.36% of the heat capacity. Half is carried by phonons that are faster than 1.7 km/s, and half by those that live longer than 1.8 ps. These medians follow whichever modes still carry the heat, so more scattering can raise them.", "By frequency, in steps of 100 cm⁻¹ from zero, the shares of the heat are 75, 6, 4, 3, 5 and 6%. By branch, counted from the lowest at each wavevector, the first 6 carry 25, 28, 13, 2, 1 and 1%, and the other 54 together 31%.", "These are the 8 modes with the largest shares of the heat on this mesh of 343 wavevectors, each with its number of equivalent wavevectors, its frequency, speed and lifetime, and their joint share: branch 1 at q = (1/7, 0, 0), ×6, 12 cm⁻¹, 1.7 km/s, 18 ps, 11.8%; branch 2 at q = (1/7, 0, 0), ×6, 13 cm⁻¹, 1.8 km/s, 15 ps, 9.9%; branch 1 at q = (1/7, 0, 1/7), ×12, 18 cm⁻¹, 1.6 km/s, 6.9 ps, 7.8%; branch 2 at q = (1/7, 0, 1/7), ×12, 22 cm⁻¹, 2.0 km/s, 4.2 ps, 7.2%; branch 3 at q = (1/7, 0, 1/7), ×12, 29 cm⁻¹, 2.5 km/s, 1.8 ps, 4.6%; branch 3 at q = (1/7, 0, 0), ×6, 21 cm⁻¹, 2.8 km/s, 2.5 ps, 4.4%; branch 2 at q = (1/7, 1/7, 0), ×6, 22 cm⁻¹, 1.8 km/s, 4.6 ps, 2.5%; branch 3 at q = (0, 0, 1/7), ×2, 25 cm⁻¹, 3.1 km/s, 2.1 ps, 1.9%. The modes nearest Γ also stand for the longer waves that the mesh misses, so their shares, and those of the lowest frequencies, depend on the mesh. The four-phonon rates are sampled at random, so the lifetime and share of a mode that is scattered mostly that way can be far off.", "It would be 12% higher without four-phonon scattering, the same with one isotope of each element, and the same by relaxation times. Tunnelling between modes gives 81% of it, or 0.74 W/(m K), which is left out of the shares of the heat above. Our own correction for the longest sound waves, which phono3py's mesh samples poorly, gives 4% of the conductivity. In grains of 100 nm, whose walls scatter every phonon, it is 0.89 W/(m K), or 98% as much. Of the heat in those grains, tunnelling aside, half is carried below 29 cm⁻¹ and nine tenths below 453, and the lowest three branches carry 61%. With the bulk crystal's tunnelling, the conductivity within such a grain is 0.84 W/(m K) along a, 0.84 along b and 1.00 along c. Tunnelling isn't calculated again for the mean values without four-phonon scattering, with one isotope of each element and in grains, but is held at 0.74 W/(m K).", "By the fitted force constants, the lowest optical mode at Γ is 29 cm⁻¹, with 91% of its kinetic energy on Bi (87% on Bi2); and the lowest mode of the waves that double the cell, at M, is 22 cm⁻¹, moving the atoms mostly perpendicular to c, with 91% of its kinetic energy on Bi (82% on Bi2). Under 40 cm⁻¹ the fit can be off by tens of cm⁻¹, and can hide a weak instability.", "At 600 K its phonons are strongly damped. Heat then also shifts their frequencies, which is left out, and can change the value by a third or more.", "A separate calculation of its harmonic spectrum, by frozen waves, found no imaginary mode at its own wavevectors.", "The remaining notes are on the crystal's structure and ground state.", "The crystal lies 35 meV per atom above another structure of this formula, a measured one (COD 1526458) in space group P2_1/c.", "Without spin–orbit coupling, a wide gap in r²SCAN of an oxide of Bi is typically within about 10% of the measured edge of absorption."]}, "run_times": {"this_property": ["Drawing of randomly displaced supercells: 2 s on 4 vCPUs (Intel Xeon).", "r²SCAN single point, 58 runs: from 10 s (100 atoms, 2 k-points) to 46 s (100 atoms, 2×2×2 k-mesh) on 16 vCPUs (AMD EPYC), summing to 18 min.", "r²SCAN single point, 16 runs: from 15 s (60 atoms, 2 k-points) to 31 s (60 atoms, 4 k-points) on 4 vCPUs (AMD EPYC), summing to 6.5 min.", "r²SCAN DFPT permittivity and Born charges with their ground state (20 atoms, 80 k-points, further k-points of its own for the field's response): 43 s on 16 vCPUs (AMD EPYC).", "phono3py and FourPhonon, phonon Boltzmann transport with three-phonon scattering and randomly sampled four-phonon processes, after a fit of force constants to given forces (20 atoms, 343 three-phonon q-points): 6.3 min on 16 vCPUs (AMD EPYC).", "Together these used 7.0 vCPU-hours."]}}